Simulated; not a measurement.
{"formula": "Al8SbAs7", "space_group": "F-43m", "property": "a dopant's or impurity's charge states, levels and formation energy", "of": {"defect": "Ga on Al's site", "site": ["Al", "16e", 0.13, 0.13, 0.13]}, "series": ["Guests on Al's site in Al8SbAs7 (F-43m)", "Ga on Al's site in different crystals"], "results": {"r²SCAN": {"method": {"name": "r²SCAN supercell at one k-point, searched from several starting structures in PBEsol, corrected for its size, and set against HSE06's band edges, with the energies of the states that are stable or nearly so from a larger supercell of 128 atoms at four k-points", "program": "VASP 6.6.1 for the supercells and the alignment of the band edges, and our DFT code for the host's permittivities, gap in HSE06 and competing phases, with our own scripts for the search, the relaxations and the size correction", "known_error": "As it's run here, against 16 measured levels of s and p elements on a site (12 in Si or Ge), this method was 0.09 eV off on average, or 7% of the gap (34% at worst), where guessing mid-gap is 31% off. That passed our mark. It gave no value for 2 more. The tests of the method as it's run here weren't blind: the calculation, and our rules for which values count, were refined after results on those cases had been seen, though nothing was fitted to them. Formation energies were checked only for 8 interstitial 3d metals in Si, and were 0.43 eV (16%) from measured ones on average, and mostly too low.", "formation_energies": "They are VASP's, all raised by 0.01 eV, which is our DFT code's difference from it on single points at a charge of 0, each with its own elements. That is because VASP's PAW files here are lighter."}, "values": {"host_band_gap_in_HSE06_eV": 1.65, "stable_charges": [0], "transition_levels": [], "formation_energy_with_fermi_level_at_valence_band_top_eV": {"0": 0.22}, "formation_energy_with_fermi_level_in_mid_gap_eV": 0.22, "growth_for_these_energies": {"favours_the_defect": "most", "chemical_potentials_from_elements_at_0_K_eV": {"Ga": 0.0, "Al": -0.07}, "in_equilibrium_with": ["the phases into which the crystal would decompose, in its place", "solid GaSb from the Materials Project", "solid AlSb from the Materials Project"]}}, "bader_charges": {"method": "Bader's partition of r²SCAN's density in our DFT code, on VASP's structures and spins, in units of e. They are usually much smaller than formal charges.", "by_the_cell's_charge": {"0": {"guest": 0.68, "atom_that_it_replaces": 2.07, "nearest_neighbours": [{"element": "Sb", "count": 1, "mean_charge": -1.58, "in_the_perfect_crystal": -1.97}, {"element": "As", "count": 3, "mean_charge": -1.76, "in_the_perfect_crystal": -2.09}]}}}, "second_code": {"method": "Our DFT code repeated the stable states in r²SCAN as single points on VASP's structures and spins, with its own PAW files and its own energies of the elements. It then searched each for a lower electronic state, with the spin free and the atoms held. The structures, the band edges, any change in a larger supercell and any hydrogen-like estimate are taken from the first calculation, so those aren't checked.", "formation_energy_from_the_elements_in_mid_gap": {"VASP_eV": 0.28, "dft_eV": 0.29, "difference_as_percent": 3.2}, "search_by_charge": {"0": "It found no state more than 0.05 eV lower."}}}, "HSE06": {"method": {"name": "HSE06 supercell at one k-point, with the atoms relaxed from where r²SCAN left them after a search in PBEsol, and corrected for its size, with r²SCAN's changes of energy in a larger supercell of 128 atoms at four k-points", "program": "Our DFT code, after the semilocal runs in VASP 6.6.1, with our own scripts for the search, the relaxations and the size correction", "known_error": "As it's run here, against 18 measured levels of s and p elements on a site (13 in Si or Ge), this method was 0.08 eV off on average, or 9% of the gap (36% at worst), and mostly too high, where guessing mid-gap is 32% off. That passed our mark. The tests of the method as it's run here weren't blind: the calculation, and our rules for which values count, were refined after results on those cases had been seen, though nothing was fitted to them."}, "values": {"host_band_gap_eV": 1.66, "stable_charges": [0], "transition_levels": []}}, "DD-RSH-CAM": {"method": {"name": "DD-RSH-CAM supercell at one k-point, with the atoms relaxed from where r²SCAN left them after a search in PBEsol, and corrected for its size, with r²SCAN's changes of energy in a larger supercell of 128 atoms at four k-points", "program": "Our DFT code, after the semilocal runs in VASP 6.6.1, with our own scripts for the search, the relaxations and the size correction", "known_error": "As it's run here, against 16 measured levels of s and p elements on a site (13 in Si or Ge), this method was 0.10 eV off on average, or 10% of the gap (42% at worst), and mostly too high, where guessing mid-gap is 31% off. That passed our mark. It gave no value for 2 more. The tests of the method as it's run here weren't blind: the calculation, and our rules for which values count, were refined after results on those cases had been seen, though nothing was fitted to them."}, "values": {"host_band_gap_eV": 1.78, "stable_charges": [0], "transition_levels": []}}}, "agreement": "The functionals r²SCAN, HSE06 and DD-RSH-CAM agree that this defect stays neutral, with no donor or acceptor level. These results aren't independent: the hybrids start from r²SCAN's structures and spins, or from each other's, and try no other charge, and r²SCAN takes HSE06's band edges.", "formation_energy_from_the_elements_in_mid_gap": {"about": "The guest comes from its element at 0 K, and any atom that it replaces returns to its own, so no compound limits their chemical potentials. The Fermi level is in the middle of HSE06's gap, and each method has its own lowest charge there. The elements have r²SCAN's structures and magnetic orders in each method, but for weak moments and moves worth under 0.05 eV, and any change that r²SCAN found in a larger supercell is added in each. Unless it's noted otherwise, the r²SCAN and rev-vdW-DF2 values are VASP's, shifted by our DFT code's difference from it on single points in r²SCAN. The HSE06 value comes from the same code and supercells as its levels, with no dispersion forces. The rev-vdW-DF2 value comes from single points in VASP on r²SCAN's structures and spins, at each charge within 0.5 eV of the lowest in r²SCAN. HSE06's and rev-vdW-DF2's formation energies haven't been checked against measurements.", "r²SCAN": {"program": "VASP, shifted towards our DFT code", "charge": 0, "energy_eV": 0.29}, "HSE06": {"program": "our DFT code", "charge": 0, "energy_eV": 0.28, "by_charge_with_fermi_level_at_valence_band_top_eV": {"0": 0.28}}, "rev-vdW-DF2": {"program": "VASP, shifted towards our DFT code", "charge": 0, "energy_eV": 0.32}, "agreement": {"on_the_sign": "they agree", "spread_eV": 0.04, "spread_as_percent_of_the_mean_size": 13}}, "explaining_quantities": {"about": "These are for the first supercell, and the charges that came out stable, except those whose energy is only an estimate. Each functional relaxes from the last one's structure, and stops once it's predicted to gain under 8 meV more (16 in r²SCAN, after its first step), so distances may be a few hundredths of an Å off its own minimum, or still the last one's. One k-point can split bonds that should be equal, by as much as 6% for a soft centre in a narrow gap, and so a splitting of that size doesn't show a real distortion. A guest's move off its site may be false too. Orbitals are Kohn–Sham ones at the supercell's one k-point, which misses the band edges, and count from that functional's own valence-band top with no correction for the cell's charge, so they aren't transition levels. The nearest atoms needn't all be bonded.", "host_band_edges_on_r²SCAN's_structure_with_the_mean_potentials_aligned": {"r²SCAN": {"valence_band_top_eV": 0.0, "conduction_band_bottom_eV": 1.37}, "HSE06": {"valence_band_top_eV": -0.25, "conduction_band_bottom_eV": 1.4}}, "host_static_permittivity_in_r²SCAN_principal_values": [10.5, 10.5, 10.5], "r²SCAN": {"moments_and_shares": "within VASP's atomic spheres", "nearest_atoms_of_the_replaced_atom_Å": {"As": [2.46, 2.46, 2.46], "Sb": [2.59]}, "by_charge": {"0": {"no_atom_moved_in_this_functional": true, "nearest_atoms_Å": {"As": [2.46, 2.46, 2.46], "Sb": [2.58]}, "guest_off_its_site_Å": 0.03, "largest_move_of_a_host_atom_Å": 0.01, "the_cell's_moment_μB": 0, "highest_filled_orbital": {"eV": -0.13, "percent_on_the_guest": 4}, "lowest_empty_orbital": {"eV": 1.84, "percent_on_the_guest": 2}}}}, "HSE06": {"moments_and_shares": "Hirshfeld's and Voronoi's, in our DFT code", "nearest_atoms_of_the_replaced_atom_Å": {"As": [2.46, 2.46, 2.46], "Sb": [2.58]}, "by_charge": {"0": {"nearest_atoms_Å": {"As": [2.46, 2.46, 2.46], "Sb": [2.58]}, "guest_off_its_site_Å": 0.01, "largest_move_of_a_host_atom_Å": 0.02, "the_cell's_moment_μB": 0, "highest_filled_orbital": {"eV": -0.14, "percent_on_the_guest": 3}, "lowest_empty_orbital": {"eV": 2.13, "percent_on_the_guest": 1}}}}, "DD-RSH-CAM": {"moments_and_shares": "Hirshfeld's and Voronoi's, in our DFT code", "nearest_atoms_of_the_replaced_atom_Å": {"As": [2.46, 2.46, 2.46], "Sb": [2.58]}, "by_charge": {"0": {"nearest_atoms_Å": {"As": [2.47, 2.47, 2.47], "Sb": [2.59]}, "guest_off_its_site_Å": 0.01, "largest_move_of_a_host_atom_Å": 0.02, "the_cell's_moment_μB": 0, "highest_filled_orbital": {"eV": -0.15, "percent_on_the_guest": 3}, "lowest_empty_orbital": {"eV": 2.25, "percent_on_the_guest": 1}}}}}, "structure": {"host": {"relaxed_in": "r²SCAN", "relaxed_by": "our DFT code", "cell": {"a": 11.485}, "sites": [["Al", "16e", 0.13, 0.13, 0.13], ["Al", "16e", 0.6246, 0.6246, 0.6246], ["Sb", "4a", 0, 0, 0], ["As", "4b", 0.5, 0.5, 0.5], ["As", "24g", 0.5005, 0.25, 0.25]], "starting_structure": "an ordered model of a disordered alloy, made by putting other elements into a structure from the Materials Project or the Crystallography Open Database and relaxing it with the learned potential PET-OMat"}, "defect_in_r²SCAN": {"supercell_vectors_Å": [[0.0, 11.485, 0.0], [-11.485, 0.0, 0.0], [0.0, 0.0, 11.485]], "the_16_nearest_atoms_from_the_guest_by_charge_Å": {"0": [["As", 1.39, 1.39, -1.48], ["As", 1.38, -1.49, 1.39], ["As", -1.49, 1.38, 1.39], ["Sb", -1.49, -1.5, -1.47], ["Al", 2.76, 2.76, 0.03], ["Al", 0.01, 2.76, 2.77], ["Al", 2.76, 0.01, 2.77], ["Al", 2.83, -0.05, -2.9], ["Al", -0.05, 2.83, -2.91], ["Al", -2.92, 2.82, -0.04], ["Al", 2.82, -2.92, -0.04], ["Al", -0.06, -2.92, 2.83], ["Al", -2.92, -0.06, 2.84], ["Al", -2.98, 0.01, -2.97], ["Al", 0.01, -2.98, -2.97], ["Al", -2.99, -2.99, 0.03]]}}}, "notes": {"on all the methods": ["Charges from +2 to −2 were calculated, in a supercell of 64 atoms whose images lie 11.5 Å apart. There, at one mean-value k-point, away from Γ, VASP relaxed 38 defect structures with PBEsol, and then, with r²SCAN, the best at each charge that the defect held. A relaxation stops, often at its first step in the second functional, once it is predicted to gain under 4 meV more in the first or 8 meV in the second (16 after its first step), and that gain is counted. One that runs out of steps may have up to 50 meV left. The size correction (after Kumagai and Oba) uses a static permittivity of 10.5. Of the structures in PBEsol, 4 began from random distortions on the reported site, at a charge of 0. Where PBEsol left other forms near the best there, the lowest few were relaxed in r²SCAN too. That stage found no clearly lower state that is counted. Each of two sites of Al had its own search through the charges. The numbers here are for the site Al1, on which the defect costs least in r²SCAN, to within 0.1 eV, in mid-gap.", "The levels on the other site are only for information, and are from r²SCAN's energies in the first supercell, counted from HSE06's valence-band top. On Al2 it costs 0.10 eV more in mid-gap, and has no level in the gap.", "An electron that might trap itself beside it wasn't sought.", "Only the nearest neighbours are listed, so longer bonds may be left out.", "An element's sites are numbered in the order in which the structure lists them.", "Every value leaves out spin–orbit coupling, which in r²SCAN narrows the host's gap by 0.13 eV (9%).", "The host was relaxed with its symmetry kept. On a coarser k-mesh that both codes took, VASP's gap with the supercell's PAW files differs from our DFT code's in HSE06 by +0.020 eV (+1.2%), and in DD-RSH-CAM by +0.085 eV (+4.8%). The conduction-band bottom is set by our DFT code's gap, so depths below it from VASP's cells would change by as much against VASP's own.", "DD-RSH-CAM's share of exact exchange comes from the electronic permittivity in r²SCAN, and wasn't made self-consistent. Fitted to the screening in the random-phase approximation on r²SCAN's bands, its inverse range is 1.18 Å⁻¹.", "The search can still miss a lower structure. In 91 settled defects of a random sample, twelve further random starting structures at each charge that they held lowered the least energy at some Fermi level by over 0.1 eV in 11, in r²SCAN's first supercell. The median of those falls was 0.4 eV (17% of the gap), and the largest 1.9 eV. Counting unstable charges too, 27 of 424 states fell by over 0.1 eV. This record's values include no such further random structures.", "To scale any error here, 0.1 eV is 6% of this crystal's gap in HSE06. The tests and other runs of ours that the methods' notes cite mostly used earlier builds of the programs."], "on r²SCAN": ["Aligned by the mean electrostatic potential, HSE06's valence-band top lies 0.25 eV below r²SCAN's, and its conduction-band bottom 0.03 eV above r²SCAN's, whose gap is 1.37 eV with the supercell's settings. Unless it is said below, a deep level stays put while those edges move, so its depth changes by that edge's shift.", "With r²SCAN, VASP also relaxed the states that are stable or nearly so in a larger supercell, of 128 atoms whose images lie 16.2 Å apart, and corrected them likewise. That changed their energies by 0.00 eV at 0. In that cell they and the perfect crystal were last relaxed with four k-points in place of one, which by itself changed their energies by up to 0.01 eV. The results include those changes, while the structures are the first cell's. Any other charge takes the change of the nearest one that was repeated. Counting from the valence-band top, the first cell alone gave no level in the gap.", "The defect is neutral at every Fermi level, with no level in the gap.", "At a charge of 0, it has 3 As at 2.46 Å and 1 Sb at 2.58 Å, where Al had 3 As at 2.46 Å and 1 Sb at 2.59 Å.", "These energies put the crystal 20 meV per atom above its competing phases of other formulas, which is within the functional's error, so it is taken as level with them, which narrows the chemical potentials' range or fixes them.", "The chemical potentials rest on energies at 0 K in r²SCAN, by our DFT code, of the elements, the host and any competing phases, each relaxed within its symmetry and searched for lower magnetic states in small cells. Those phases were picked from lists of known and predicted crystals by earlier calculations and learned potentials' estimates, so one may have been missed. Unmeasured cells that seem to be only the host with a little of the guest weren't counted.", "The formation energy depends only on the difference between the two chemical potentials, and other pairs may give the same."], "on HSE06": ["Our DFT code then relaxed the perfect cell and one of the defect's structures in HSE06, on the same lattice. The perfect cell's atoms moved by up to 0.01 Å, which gained 0.00 eV, and the defect's structures were given the same moves beforehand. The valence-band top and the gap of 1.66 eV are HSE06's by our DFT code for the crystal's own cell, whose atoms were relaxed likewise, but on a k-mesh and with its symmetry kept. That widened the gap by 0.01 eV.", "At each structure's end our DFT code searched for a lower electronic state, with the net spin free. The atoms were held in that search, so it can miss a state that is lower only once they have moved. For the states that count it found none more than 0.03 eV lower.", "With r²SCAN, VASP also relaxed the states that are stable or nearly so in a larger supercell, of 128 atoms whose images lie 16.2 Å apart, and corrected them likewise. That changed their energies by 0.00 eV at 0. In that cell they and the perfect crystal were last relaxed with four k-points in place of one, which by itself changed their energies by up to 0.01 eV. HSE06 wasn't run in that cell, and its energies at those charges are given the same changes. Any other charge takes the change of the nearest one that was repeated.", "The defect is neutral at every Fermi level, with no level found in the gap. No positive state was found to be stable in the gap. No negative state was found to be stable in the gap.", "Counting from the valence-band top, the study from r²SCAN's energies, in HSE06's gap of 1.65 eV on r²SCAN's structure, has no level in the gap.", "At a charge of 0, it has 3 As at 2.46 Å and 1 Sb at 2.58 Å, where Al had 3 As at 2.46 Å and 1 Sb at 2.58 Å.", "The defect's own relaxation in HSE06 gained 0.00 eV at 0."], "on DD-RSH-CAM": ["Our DFT code then relaxed the perfect cell and one of the defect's structures in DD-RSH-CAM, on the same lattice. The perfect cell's atoms moved by up to 0.01 Å, which gained 0.00 eV, and the defect's structures were given the same moves beforehand. The valence-band top and the gap of 1.78 eV are DD-RSH-CAM's by our DFT code for the crystal's own cell, whose atoms were relaxed likewise, but on a k-mesh and with its symmetry kept. That hardly changed the gap. DD-RSH-CAM's share of exact exchange falls from 100% at short range to 12% at long range, which is the inverse of the crystal's electronic permittivity, and is half way between at 0.4 Å.", "At each structure's end our DFT code searched for a lower electronic state, with the net spin free. The atoms were held in that search, so it can miss a state that is lower only once they have moved. For the states that count it found none more than 0.03 eV lower.", "With r²SCAN, VASP also relaxed the states that are stable or nearly so in a larger supercell, of 128 atoms whose images lie 16.2 Å apart, and corrected them likewise. That changed their energies by 0.00 eV at 0. In that cell they and the perfect crystal were last relaxed with four k-points in place of one, which by itself changed their energies by up to 0.01 eV. DD-RSH-CAM wasn't run in that cell, and its energies at those charges are given the same changes. Any other charge takes the change of the nearest one that was repeated.", "The defect is neutral at every Fermi level, with no level found in the gap. No positive state was found to be stable in the gap. No negative state was found to be stable in the gap.", "Counting from the valence-band top, the study from r²SCAN's energies, in HSE06's gap of 1.7 eV, has no level in the gap.", "At a charge of 0, it has 3 As at 2.47 Å and 1 Sb at 2.59 Å, where Al had 3 As at 2.46 Å and 1 Sb at 2.58 Å.", "The defect's own relaxation in DD-RSH-CAM gained 0.01 eV at 0."]}, "run_times": ["HSE06 single point, with a search for lower states, in our DFT code (64 atoms): 121 s on 8 vCPUs (AMD EPYC).", "HSE06 relaxation, with a search for lower states, in our DFT code, 2 runs (64 atoms): 130 to 216 s each on 8 vCPUs (AMD EPYC, Intel Xeon).", "HSE06 band edges of the host in our DFT code (16 atoms): 17 s on 16 vCPUs (AMD EPYC).", "HSE06 relaxation of the host's own cell in our DFT code (16 atoms): 30 s on 8 vCPUs (AMD EPYC).", "HSE06 band edges of the host in our DFT code (16 atoms): 30 s on 8 vCPUs (AMD EPYC).", "DD-RSH-CAM single point, with a search for lower states, in our DFT code (64 atoms): 166 s on 8 vCPUs (AMD EPYC).", "DD-RSH-CAM relaxation, with a search for lower states, in our DFT code, 2 runs (64 atoms): 114 to 444 s each on 8 vCPUs (AMD EPYC, Intel Xeon).", "DD-RSH-CAM band edges of the host in our DFT code (16 atoms): 21 s on 16 vCPUs (AMD EPYC).", "DD-RSH-CAM relaxation of the host's own cell in our DFT code (16 atoms): 45 s on 8 vCPUs (AMD EPYC).", "HSE06 single point of a reference in our DFT code, 2 runs (1 to 4 atoms): 11 to 23 s each on 8 vCPUs (AMD EPYC).", "r²SCAN single point, with a search for lower states, in our DFT code, 2 runs (64 atoms): 60 to 69 s each on 8 vCPUs (Intel Xeon).", "r²SCAN single point of a reference in our DFT code, 2 runs (1 to 4 atoms): 2 to 4 s each on 8 vCPUs (AMD EPYC)."]}